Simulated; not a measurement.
{"formula": "V6W3Ru", "space_group": "P2_1/m", "property": "orbital make-up of the electronic states", "method": {"name": "r²SCAN, with Löwdin's projections of the states", "program": "our DFT code", "known_error": "In our tests on 61 crystals, our DFT code and VASP agreed within 0.05 eV on a centre and 1 point on a share nine times in ten, but another choice of orbitals often changes a share by 10 to 60% of itself, and typically moves a centre by 0.1 eV, or by 0.3 for an early metal's d and 0.7 for a metal's p."}, "notes": ["Our DFT code projects the states on free atoms' orbitals, made orthogonal by Löwdin's method, and our own script averages over energy, so counts and shares are approximate.", "A shell's centre is the mean energy of the middle 80% of its filled states, over all its element's atoms, and its marks are the means around their 10% and 90% points. Its count includes its share of the bonds, so a formally empty shell has one too.", "Energies are from the Fermi level, and states are counted down to −12 eV, or −17 for V 3d and W 5d. A shell may have gaps between its marks, so its centre is a mean and needn't be a level. Weight in a distant band can pull a mark far out, and the centre too.", "Densities of states are of both spins, and are converged to about 5%, except beside narrow peaks and in dips. Those at the Fermi level are averaged over about 0.1 eV, so beside a steep edge they take in its tail.", "The rest of the states lies in shells that aren't named, such as most elements' outer s, or in no orbital, as between the atoms. Most metals' empty p shells aren't projected on, so their neighbours' counts and shares take in part of that weight.", "These states are calculated without spin–orbit coupling, which would split W 5d."], "structure": {"cell": {"a": 7.423, "b": 4.303, "c": 9.083, "beta": 105.77}, "sites": [["V", "2e", 0.0483, 0.25, 0.3978], ["V", "2e", 0.149, 0.25, 0.7014], ["V", "2e", 0.2456, 0.25, 0.9986], ["V", "2e", 0.4495, 0.25, 0.6019], ["V", "2e", 0.653, 0.25, 0.198], ["V", "2e", 0.854, 0.25, 0.8024], ["W", "2e", 0.3489, 0.25, 0.2993], ["W", "2e", 0.5484, 0.25, 0.8991], ["W", "2e", 0.7543, 0.25, 0.4995], ["Ru", "2e", 0.9496, 0.25, 0.0999]], "relaxed_in": "r²SCAN", "starting_structure": "a calculated one from the Alexandria database"}, "values": {"filled_shells": {"V 3d": {"electrons_per_atom": 3.9, "centre_eV": -1.68, "lower_mark_eV": -3.8, "upper_mark_eV": -0.3}, "W 5d": {"electrons_per_atom": 5.1, "centre_eV": -2.3, "lower_mark_eV": -4.1, "upper_mark_eV": -0.7}, "Ru 4d": {"electrons_per_atom": 7.3, "centre_eV": -3.11, "lower_mark_eV": -4.4, "upper_mark_eV": -1.4}}, "states_at_the_fermi_level_per_eV_per_atom": 0.6, "mean_states_per_eV_per_atom_in_ranges_from_the_fermi_level": {"−1.5 to 0 eV": 1.28, "−0.3 to 0 eV": 0.99, "0 to 0.3 eV": 0.5, "0 to 1.5 eV": 0.73}, "shares_at_the_fermi_level_percent": {"V 3d": 62, "W 5d": 17, "Ru 4d": 3, "the rest": 18}, "states_at_the_fermi_level_per_eV_per_atom_of_its_element": {"V 3d": 0.62, "W 5d": 0.34, "Ru 4d": 0.21}}, "ground_state": {"method": "r²SCAN", "program": "our DFT code", "energy_above_hull_meV_per_atom": 20, "magnetic_order": "none"}, "notes_on_the_results": {"notes": ["Within 1.5 eV of the Fermi level the density of states, per eV and atom and averaged over about 0.1 eV, is highest (1.61) at −0.80 eV. Within 1.5 eV of the Fermi level it is lowest (0.47) at +0.30 eV."]}, "run_times": {"this_property": ["Our DFT code, r²SCAN single point with density of states (20 atoms, 160 k-points, 1,080-point k-mesh for the density of states): 2.3 min on 16 vCPUs (Intel Xeon)."]}}